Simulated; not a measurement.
{"formula": "Rb3Sr2PaO6", "space_group": "C2/m", "property": "band gap", "method": {"name": "HSE06, without phonons or spin–orbit coupling, but for the values that name the coupling", "program": "dft", "known_error": "In our three tests on gaps that end in an empty f level, HSE06 without spin–orbit coupling lay 0 to 1.1 eV above the measured optical gap."}, "notes": ["The change that spin–orbit coupling makes to the gap is from HSE06 made self-consistent with it.", "Coordinates of k are in the reciprocal axes of the conventional cell.", "The remaining notes are on the crystal's structure and ground state.", "Few compounds of Pa have been made, so a missing competing phase is likelier than usual."], "structure": {"cell": {"a": 6.362, "b": 11.004, "c": 6.841, "beta": 108.03}, "sites": [["Rb", "2a", 0, 0, 0], ["Rb", "4g", 0, 0.3295, 0], ["Sr", "4h", 0, 0.1665, 0.5], ["Pa", "2d", 0, 0.5, 0.5], ["O", "4i", 0.2688, 0, 0.6846], ["O", "8j", 0.2079, 0.3533, 0.6831]], "relaxed_in": "r²SCAN", "starting_structure": "a calculated one from the Alexandria database"}, "values": {"band_gap_eV": 5.0, "gap_type": "indirect", "valence_top_at": "zone-boundary point k = (0, 1, 0)", "conduction_bottom_at": "Γ", "least_direct_gap_eV": 5.08, "least_direct_gap_at": "Γ", "band_gap_with_spin_orbit_eV": 4.72, "least_direct_gap_with_spin_orbit_eV": 4.86}, "ground_state": {"method": "r²SCAN", "program": "dft", "energy_above_hull_meV_per_atom": 0, "band_gap_eV": 3.84, "band_gap_with_spin_orbit_eV": 3.56, "magnetic_order": "none"}, "run_times": {"this_property": ["HSE06 single point with band energies, 2 runs (12 atoms, 3×3×3 k-mesh): 40 s (bands at 2 k-points) and 79 s (bands at 9 k-points) on 16 vCPUs (AMD EPYC).", "HSE06+SOC single point with band energies (12 atoms, 3×3×3 k-mesh, bands at 2 k-points): 3.9 min on 16 vCPUs (AMD EPYC).", "Together these used 94 vCPU-minutes."]}}